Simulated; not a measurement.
{"formula": "CaPd2SiAs", "space_group": "I4mm", "property": "Bader charges", "method": {"name": "r²SCAN, with Bader's analysis of the density", "program": "our DFT code", "known_error": "In our tests on over 100 crystals, our DFT code's and VASP's mean charges of an element differed by 0.01 e in the median, and by about 0.3 e at most, in perchlorates, where our DFT code's match a calculation with all the electrons."}, "notes": ["A Bader charge is not an oxidation state: in a salt it's usually smaller, and in an alloy it also counts how the atoms share the space.", "Our own script averages the atoms' charges, and gives any maximum of the density on a bond between two like atoms of a non-metal or metalloid to those atoms.", "Electrons between the atoms, as in an electride, count as an atom's unless the density has a maximum there."], "structure": {"cell": {"a": 4.197, "c": 10.195}, "sites": [["Ca", "2a", 0, 0, 0], ["Pd", "4b", 0, 0.5, 0.2437], ["Si", "2a", 0, 0, 0.6259], ["As", "2a", 0, 0, 0.3942]], "relaxed_in": "r²SCAN", "starting_structure": "a calculated one from the Open Quantum Materials Database"}, "values": {"mean_charges_e": {"Ca": 1.43, "Pd": -0.56, "Si": 0.58, "As": -0.89}, "mean_basin_volumes_Å3": {"Ca": 13.4, "Pd": 19.6, "Si": 14.3, "As": 22.9}}, "ground_state": {"method": "r²SCAN", "program": "our DFT code", "energy_above_hull_meV_per_atom": 74, "magnetic_order": "none"}, "run_times": {"this_property": ["Our DFT code, r²SCAN single point with Bader charges (5 atoms, 972 k-points): 24 s on 4 vCPUs (AMD EPYC)."]}}